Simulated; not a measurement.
{"formula": "MgZrCo2", "space_group": "P4/mmm", "property": "magnetic ground state among collinear orders", "method": {"name": "r²SCAN", "program": "dft", "known_error": "On metals of V to Ni other than oxides and halides in our tests, it told rightly whether a magnet has a net moment or is an antiferromagnet in 82 of 96, made strong magnets' net moments 14% too large on average, and gave moments to 13 of 22 that have no magnetic order. Its competing phases and elements may have used any of our builds. Put on one zero, their energies agreed within 0.13 meV per atom in nine of ten, but about one magnetic run in fifty ended in another state."}, "notes": ["The moments are spins alone, and a site's is that within a sphere whose radius is about 0.4 of its atom's shortest bond.", "r²SCAN puts the magnetic metals Cr, Fe and Co too low in energy beside many of their compounds, so one that has been made can seem unstable, most of all where that element is among its competing phases.", "Plain r²SCAN's moments in the antiferromagnetic metals that we tested were about right where the measured ones are large, but 1 to 2 μB too high where those are about 2 μB or less. Plain r²SCAN also gives moments, small or large, to many metals that have no magnetic order."], "caution": "Some of these results are doubtful; see the notes after them.", "values": {"magnetic_order": "antiferromagnetic", "kind_of_order_is_decided_in_this_method": true, "net_moment_μB_per_formula_unit": 0.0, "site_moments_μB": {"Co": [1.35, -1.35]}, "list_of_orders": [{"order": "the ground state's order (spins opposed in all of the Co–Co pairs at 3.00 Å, none at 3.14 Å and all at 3.25 Å)", "energy_meV_per_magnetic_atom": -133}, {"order": "spins opposed in none of the Co–Co pairs at 3.00 Å, none at 3.14 Å and all at 3.25 Å", "energy_meV_per_magnetic_atom": -90}, {"order": "spins opposed in none of the Co–Co pairs at 3.00 Å, half at 3.14 Å and all at 3.25 Å", "energy_meV_per_magnetic_atom": -70}, {"order": "spins opposed in all of the Co–Co pairs at 3.00 Å, half at 3.14 Å and all at 3.25 Å", "energy_meV_per_magnetic_atom": -46}, {"order": "parallel spins", "energy_meV_per_magnetic_atom": 0}]}, "structure": {"cell": {"a": 3.179, "c": 6.132}, "sites": [["Mg", "1a", 0, 0, 0], ["Zr", "1b", 0, 0, 0.5], ["Co", "2h", 0.5, 0.5, 0.2591]], "relaxed_in": "r²SCAN", "starting_structure": "a guess, made by putting other elements into a known structure and scaling its cell"}, "ground_state": {"method": "r²SCAN", "program": "dft", "energy_above_hull_meV_per_atom": 74}, "notes_on_the_results": {"notes": ["By their coarse meshes of k-points, the list's energies can be several meV off.", "Another structure of this formula, one built by analogy with a form of ZrCo₂Zn, in space group Fm-3m, lies 17 meV per atom below the crystal.", "Spins are opposed in all of the Co–Co pairs at 2.95 Å and in 1/5 at 3.18 Å. The spins form alternating (001) layers, 3.0 to 3.2 Å apart.", "This is the lowest state found from 14 collinear starts. The list's distances and energies, per Co, are from rougher runs with fewer k-points, on the structure relaxed from parallel spins. With the two compared states relaxed and with the full k-points, this state lies 145 meV per Co below parallel spins. The list leaves out further states, from −25 up."]}}